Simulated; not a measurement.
{"formula": "TiMnCoSi", "space_group": "F-43m", "property": "phonon spectrum", "method": {"name": "harmonic phonons by finite displacements in r²SCAN", "program": "The DFT code for the forces and phonopy 4.13 for the interpolation, with our own scripts for the force constants and sums", "known_error": "In our tests of r²SCAN on insulators without moments, the highest optical frequency at Γ, without any longitudinal shift, was typically 1.3% from the measured one (91 crystals) and the entropy at 298 K 1.2% (62), with nine in ten within about 6 and 4%, but one soft polar mode was 30% too low."}, "notes": ["The force constants are from frozen waves at 6 distinct wavevectors, on a superlattice that is at least 11 Å across.", "The LO–TO splitting is from Born charges and ε∞ found by perturbation theory with r²SCAN.", "The optical frequencies at Γ are without the shift of the longitudinal modes.", "The sums over the modes are given whether or not the crystal survives to each temperature, and leave out anharmonicity and thermal expansion.", "An instability between the calculated wavevectors could be missed, as could a weak one to a uniform strain.", "The Debye temperature is that of a Debye spectrum with the same mean frequency, and can lie far from the usual one, which rests on the sound waves.", "The dispersion's lines are in the reciprocal axes of the conventional cell, and run from Γ up to the wave that doubles the primitive cell. A point with * is interpolated, which is least sure for the lowest branches, and can make a real mode imaginary. At ζ = 0 the longitudinal modes have their shift for that direction.", "The remaining notes are on the crystal's structure and ground state.", "r²SCAN puts the magnetic metals Cr, Fe and Co too low in energy beside many of their compounds, so one that has been made can seem unstable, most of all where that element is among its competing phases.", "In an intermetallic compound, boride, carbide or silicide of a transition metal, the gap in r²SCAN can be too wide as well as too narrow."], "values": {"has_imaginary_modes": false, "highest_frequency_cm-1": 455, "optical_frequencies_at_gamma_cm-1": [296, 296, 296, 319, 319, 319, 345, 345, 345], "highest_longitudinal_frequency_at_gamma_cm-1": 431, "frequencies_at_zone_boundary_cm-1": {"L": [194, 194, 239, 239, 257, 315, 316, 316, 330, 344, 344, 370], "X": [219, 219, 237, 237, 244, 244, 276, 276, 321, 368, 368, 452]}, "dispersion_cm-1": {"(ζ, 0, 0)": {"ζ = 0": [0, 0, 0, 296, 296, 310, 319, 319, 334, 345, 345, 431], "ζ = 1/4*": [67, 67, 116, 290, 290, 305, 313, 313, 324, 350, 350, 439], "ζ = 1/2": [131, 131, 210, 272, 272, 289, 299, 302, 302, 358, 358, 452], "ζ = 3/4*": [186, 186, 250, 253, 253, 260, 287, 287, 301, 365, 365, 455], "ζ = 1": [219, 219, 237, 237, 244, 244, 276, 276, 321, 368, 368, 452]}, "(ζ, ζ, 0)": {"ζ = 0": [0, 0, 0, 296, 296, 310, 319, 319, 334, 345, 345, 431], "ζ = 1/4*": [94, 95, 156, 282, 291, 295, 308, 315, 338, 344, 352, 427], "ζ = 1/2": [173, 176, 244, 252, 272, 282, 295, 301, 337, 347, 374, 391], "ζ = 3/4*": [219, 228, 230, 236, 243, 264, 281, 292, 327, 361, 369, 423], "ζ = 1": [219, 219, 237, 237, 244, 244, 276, 276, 321, 368, 368, 452]}, "(ζ, ζ, ζ)": {"ζ = 0": [0, 0, 0, 296, 296, 310, 319, 319, 334, 345, 345, 431], "ζ = 1/8*": [60, 60, 99, 295, 295, 300, 317, 317, 338, 346, 346, 428], "ζ = 1/4*": [115, 115, 185, 283, 283, 287, 315, 315, 340, 347, 347, 415], "ζ = 3/8*": [164, 164, 244, 260, 260, 291, 316, 316, 339, 345, 345, 388], "ζ = 1/2": [194, 194, 239, 239, 257, 315, 316, 316, 330, 344, 344, 370]}}, "density_of_states": {"bin_width_cm-1": 25, "percent_of_modes": [0, 0, 0, 1, 1, 2, 3, 5, 6, 13, 11, 16, 12, 9, 11, 4, 3, 3, 0]}, "mean_frequency_cm-1": 286, "mean_frequency_by_element_cm-1": {"Ti": 289, "Mn": 280, "Co": 244, "Si": 332}, "debye_temperature_of_the_mean_frequency_K": 549, "widest_gap_cm-1": 0, "zero_point_energy_meV_per_atom": 53.2, "vibrational_free_energy_meV_per_atom": {"50 K": 53, "100 K": 52, "200 K": 45, "298 K": 28, "600 K": -61, "1000 K": -237}, "vibrational_entropy_J_per_K_mol_atoms": {"50 K": 0.4, "100 K": 3.1, "200 K": 12.0, "298 K": 19.8, "600 K": 35.8, "1000 K": 48.2}, "isochoric_heat_capacity_J_per_K_mol_atoms": {"50 K": 1.2, "100 K": 7.8, "200 K": 17.6, "298 K": 21.2, "600 K": 23.9, "1000 K": 24.6}, "isochoric_specific_heat_at_298_K_J_per_g_K": 0.447, "mean_on_site_force_constant_N_per_m": {"Ti": 251, "Mn": 266, "Co": 217, "Si": 189}, "rms_displacement_along_one_axis_at_298_K_Å": {"Ti": 0.053, "Mn": 0.051, "Co": 0.054, "Si": 0.059}, "rms_displacement_along_one_axis_at_0_K_Å": {"Ti": 0.037, "Mn": 0.035, "Co": 0.036, "Si": 0.044}}, "structure": {"cell": {"a": 5.677}, "sites": [["Ti", "4a", 0, 0, 0], ["Mn", "4c", 0.25, 0.25, 0.25], ["Co", "4d", 0.75, 0.75, 0.75], ["Si", "4b", 0.5, 0.5, 0.5]], "relaxed_in": "r²SCAN", "starting_structure": "a calculated one from the Open Quantum Materials Database"}, "ground_state": {"method": "r²SCAN", "program": "dft", "energy_above_hull_meV_per_atom": 65, "magnetic_order": "none"}, "notes_on_the_results": {"notes": ["The zone's boundary is listed only where a wave doubles the cell. The softest mode there has 47% of its kinetic energy on Co, 36% on Ti and 17% on Mn, and moves the atoms mostly across the wavevector.", "The spectrum has no gap wider than 6 cm⁻¹."]}, "run_times": {"this_property": ["r²SCAN single point, 5 runs (4 atoms, 12×12×12 k-mesh): 8 to 32 s each on 4 vCPUs (AMD EPYC), summing to 2.2 min.", "r²SCAN single point, 14 runs: from 18 s (8 atoms, 864 k-points) to 44 s (16 atoms, 432 k-points) on 16 vCPUs (AMD EPYC), summing to 7.7 min.", "r²SCAN DFPT permittivity and Born charges with their ground state (4 atoms, 9×9×9 k-mesh, further k-points of its own for the field's response): 14 s on 4 vCPUs (AMD EPYC).", "phonopy, phonon spectrum and thermal properties from given force constants (4 atoms): 2 s on 4 vCPUs (AMD EPYC).", "phonopy, phonon density of states from given force constants (4 atoms): 2 s on 4 vCPUs (AMD EPYC).", "phonopy, phonon dispersion from given force constants (4 atoms): 2 s on 4 vCPUs (AMD EPYC).", "Together these used 2.2 vCPU-hours."]}}